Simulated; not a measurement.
{"formula": "MgCrB4", "space_group": "P6/mmm", "property": "altermagnetism and spin splitting", "method": {"name": "r²SCAN", "program": "dft", "known_error": "Its classing of a given order agreed with a second analysis for all 137 antiferromagnets in our tests, so it is as sure as the calculated order and structure."}, "notes": ["The remaining notes are on the crystal's structure and ground state.", "r²SCAN puts the magnetic metals Cr, Fe and Co too low in energy beside many of their compounds, so one that has been made can seem unstable, most of all where that element is among its competing phases.", "r²SCAN can give a metal moments that are too large, or that the real one lacks, and can choose the wrong order."], "caution": "The crystal's structure or ground state is in some doubt; see the notes after the results.", "values": {"is_altermagnet": false, "largest_spin_moment_within_a_sphere_μB": 2.27}, "structure": {"cell": {"a": 3.007, "c": 6.688}, "sites": [["Mg", "1a", 0, 0, 0], ["Cr", "1b", 0, 0, 0.5], ["B", "4h", "1/3", "2/3", 0.2686]], "relaxed_in": "r²SCAN", "starting_structure": "a calculated one from the Open Quantum Materials Database"}, "ground_state": {"method": "r²SCAN", "program": "dft", "energy_above_hull_meV_per_atom": 16, "magnetic_order": "antiferromagnetic"}, "notes_on_the_results": {"notes": ["In the calculated order, spins are opposed in 2/3 of the Cr–Cr pairs at 3.01 Å. The real crystal's pattern can be another.", "It isn't an altermagnet, since a translation takes one spin's atoms to the other's, which makes the two spins' bands the same at every k-point. None of the orders that were searched is one.", "The remaining notes are on the crystal's structure and ground state.", "The crystal lies 16 meV per atom above another structure of this formula, one from OQMD in space group Pbam.", "In its magnetic order, a distortion strains the crystal by up to 0.6%, which is averaged out in the structure that is given."]}}